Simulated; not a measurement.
{"formula": "Sr3CuN2", "space_group": "C2/c", "property": "electric field gradients and quadrupole couplings", "method": {"name": "r²SCAN", "program": "dft", "known_error": "In our tests on 74 crystals, none a known magnet or with a U, 83 quadrupole couplings lay typically 10% from the measured ones, but small ones can be far off, and in four salts with nearly degenerate d orbitals Fe's Mössbauer splittings were mostly 1.6 to 3 times too large."}, "notes": ["The gradients are for atoms at rest. Vzz is the tensor's principal value of largest size. A coupling is the size of eQVzz/h, for the isotope's tabulated quadrupole moment Q (Stone, IAEA, INDC(NDS)-0833, 2021). A site's number counts its element's sites in the structure's order.", "The gradients are those of the magnetic state, whose order, uneven filling of the orbitals or slight distortion can give a site a gradient or an asymmetry that the structure's symmetry forbids. Where it makes a site's atoms differ, the largest is given. An NQR line leaves out the hyperfine field of that order, which would split it.", "The remaining notes are on the crystal's structure and ground state.", "r²SCAN can choose the wrong magnetic order, or give one to a crystal that really has none."], "caution": "Some of these results are doubtful; see the notes after them.", "structure": {"cell": {"a": 12.398, "b": 5.917, "c": 7.523, "beta": 107.76}, "sites": [["Sr", "4e", 0, 0.4753, 0.25], ["Sr", "8f", 0.2051, 0.037, 0.8411], ["Cu", "4a", 0, 0, 0], ["N", "8f", 0.1085, 0.2343, 0.0527]], "relaxed_in": "r²SCAN", "starting_structure": "a calculated one from the Alexandria database"}, "values": {"sites": {"Sr1": {"Vzz_1e21_V_per_m2": 6.61, "asymmetry": 0.92, "isotope": "87Sr", "quadrupole_coupling_size_MHz": 48.7, "highest_NQR_line_MHz": 7.53}, "Sr2": {"Vzz_1e21_V_per_m2": 13.7, "asymmetry": 0.72, "isotope": "87Sr", "quadrupole_coupling_size_MHz": 101, "highest_NQR_line_MHz": 16.1}, "Cu": {"Vzz_1e21_V_per_m2": -12.9, "asymmetry": 0.1, "Vzz_axis": "towards a neighbouring N", "isotope": "63Cu", "quadrupole_coupling_size_MHz": 68.4, "highest_NQR_line_MHz": 34.3}, "N": {"Vzz_1e21_V_per_m2": -1.79, "asymmetry": 0.7, "isotope": "14N", "quadrupole_coupling_size_MHz": 0.883, "highest_NQR_line_MHz": 0.817}}}, "ground_state": {"method": "r²SCAN", "program": "dft", "energy_above_hull_meV_per_atom": null, "magnetic_order": "antiferromagnetic"}, "notes_on_the_results": {"notes": ["Among the atoms of Cu, Vzz lies along 2 different directions.", "By Löwdin's projections, Cu's d orbitals hold 9.58 electrons, and dxy + dx²−y² − (dxz + dyz)/2 − dz² is +0.27, with z along the axis of Vzz. These counts move charge from anions to cations, so they compare only between sites with like neighbours, and to about 0.03 electron. A positive imbalance makes Vzz more positive, but uneven p orbitals, which aren't counted, often outweigh it.", "Where the asymmetry is near 1, Vzz's sign and axis say little.", "The remaining notes are on the crystal's structure and ground state.", "Each spin is spread over several atoms or lies between them. The spin density's absolute value adds up to 0.72 μB per formula unit, and the moments within atomic spheres, without their signs, to 0.08. The state that counts as parallel spins has a net moment of 0.80 μB per formula unit."]}, "run_times": {"this_property": ["r²SCAN single point with electric field gradients (12 atoms, 384 k-points, spin-polarised): 11 min on 4 vCPUs (Intel Xeon).", "r²SCAN single point with electric field gradients (12 atoms, 384 k-points, spin-polarised): 6.6 min on 16 vCPUs (Intel Xeon).", "r²SCAN single point (12 atoms, 384 k-points, spin-polarised): 17 min on 4 vCPUs (Intel Xeon).", "r²SCAN single point (12 atoms, 384 k-points, spin-polarised): 10 min on 16 vCPUs (Intel Xeon).", "Together these used 6.4 vCPU-hours."]}}